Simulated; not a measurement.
{"series": "Ions by the loss of NH2 from Ga(NH2)2X, in the gas", "what_changes": "the ligand X", "about": "These values are gathered from the members' own records, and the series may have further members that aren't given here. A pair of members is compared in the methods that have both. The methods disagree on it if two put it in opposite orders, each by more than any stated margin, and it's otherwise too close to tell if one is within that margin. Signs are counted likewise. A percentage is null where the mean size is within the margin. Agreement between methods doesn't show that they're right.", "quantities": [{"quantity": "the threshold at 0 K of dissociative attachment, with the electron on what is lost, in eV", "methods_and_checks": ["A threshold is the least energy that an electron has to bring for the parts at rest, with no barrier or resonance calculated, and a negative one means that the step gives out energy. Single points in PySCF, in a triple-zeta basis with diffuse functions (quadruple zeta for CCSD(T)), on ωB97X-D3(BJ) structures, with a shared spin–orbit shift and, unless the value is vertical, zero-point energy. A member may never have been made. Each ion has the lowest form that any start reached. Other isomers weren't searched for, and may lie lower. Thresholds of attachment aren't checked against measurements."], "members": [{"member": "e⁻ + GaH(NH2)2 → GaH(NH2) + NH2⁻ (X = H)", "ωB97M-V": 3.2, "PBE0-D3(BJ)": 3.21, "r²SCAN-D4": 3.12, "B2GP-PLYP-D3(BJ)": 3.23, "CCSD(T)": 3.21}, {"member": "e⁻ + GaMe(NH2)2 → GaMe(NH2) + NH2⁻ (X = Me)", "ωB97M-V": 3.21, "PBE0-D3(BJ)": 3.2, "r²SCAN-D4": 3.12, "B2GP-PLYP-D3(BJ)": 3.23, "CCSD(T)": 3.22}, {"member": "e⁻ + GaCl(NH2)2 → GaCl(NH2) + NH2⁻ (X = Cl)", "ωB97M-V": 3.09, "PBE0-D3(BJ)": 3.09, "r²SCAN-D4": 2.99, "B2GP-PLYP-D3(BJ)": 3.11, "CCSD(T)": 3.12}, {"member": "e⁻ + Ga(NH2)3 → Ga(NH2)2 + NH2⁻ (X = NH2, amido)", "ωB97M-V": 3.15, "PBE0-D3(BJ)": 3.14, "r²SCAN-D4": 3.03, "B2GP-PLYP-D3(BJ)": 3.17, "CCSD(T)": 3.16}], "agreement": {"margin": 0.05, "all methods": {"on_each_member's_sign": {"agree": 4, "disagree": 0}, "on_each_pair's_order": {"agree": 3, "disagree": 0, "too_close_to_tell": 3}}, "PBE0-D3(BJ) against ωB97M-V": {"on_each_member's_sign": {"agree": 4, "disagree": 0}, "on_each_pair's_order": {"agree": 3, "disagree": 0, "too_close_to_tell": 3}, "mean_difference": -0.0025, "mean_absolute_difference_as_percent_of_the_mean_size": 0.2, "mean_absolute_difference_in_changes_between_members_as_percent_of_their_mean_size": 17.1}, "r²SCAN-D4 against ωB97M-V": {"on_each_member's_sign": {"agree": 4, "disagree": 0}, "on_each_pair's_order": {"agree": 3, "disagree": 0, "too_close_to_tell": 3}, "mean_difference": -0.0975, "mean_absolute_difference_as_percent_of_the_mean_size": 3.1, "mean_absolute_difference_in_changes_between_members_as_percent_of_their_mean_size": 31.7}, "B2GP-PLYP-D3(BJ) against ωB97M-V": {"on_each_member's_sign": {"agree": 4, "disagree": 0}, "on_each_pair's_order": {"agree": 4, "disagree": 0, "too_close_to_tell": 2}, "mean_difference": 0.0225, "mean_absolute_difference_as_percent_of_the_mean_size": 0.7, "mean_absolute_difference_in_changes_between_members_as_percent_of_their_mean_size": 7.3}, "CCSD(T) against ωB97M-V": {"on_each_member's_sign": {"agree": 4, "disagree": 0}, "on_each_pair's_order": {"agree": 3, "disagree": 0, "too_close_to_tell": 3}, "mean_difference": 0.015, "mean_absolute_difference_as_percent_of_the_mean_size": 0.5, "mean_absolute_difference_in_changes_between_members_as_percent_of_their_mean_size": 14.6}}}, {"quantity": "the threshold at 0 K of dissociative ionisation, in eV", "methods_and_checks": ["A threshold is the least energy that an electron has to bring for the parts at rest, with no barrier or resonance calculated, and a negative one means that the step gives out energy. Single points in PySCF, in a triple-zeta basis with diffuse functions (quadruple zeta for CCSD(T)), on ωB97X-D3(BJ) structures, with a shared spin–orbit shift and, unless the value is vertical, zero-point energy. A member may never have been made. Each ion has the lowest form that any start reached. Other isomers weren't searched for, and may lie lower. The check that follows covers only the members that are marked as within it. On 16 measured thresholds of dissociative ionisation (of halomethanes, three hydrides and three carbonyls), ωB97M-V is off by a mean of 0.25 eV (2.1%), which passes the limit of 3% that was set beforehand, as do its trends."], "members": [{"member": "e⁻ + GaH(NH2)2 → GaH(NH2)⁺ + NH2 + 2 e⁻ (X = H)", "ωB97M-V": 10.62, "PBE0-D3(BJ)": 10.56, "r²SCAN-D4": 10.58, "B2GP-PLYP-D3(BJ)": 10.63, "CCSD(T)": 10.75}, {"member": "e⁻ + GaMe(NH2)2 → GaMe(NH2)⁺ + NH2 + 2 e⁻ (X = Me)", "ωB97M-V": 10.11, "PBE0-D3(BJ)": 10.01, "r²SCAN-D4": 10.02, "B2GP-PLYP-D3(BJ)": 10.11, "CCSD(T)": 10.26}, {"member": "e⁻ + GaCl(NH2)2 → GaCl(NH2)⁺ + NH2 + 2 e⁻ (X = Cl)", "ωB97M-V": 11.18, "PBE0-D3(BJ)": 11.1, "r²SCAN-D4": 11.1, "B2GP-PLYP-D3(BJ)": 11.18, "CCSD(T)": 11.3}, {"member": "e⁻ + Ga(NH2)3 → Ga(NH2)2⁺ + NH2 + 2 e⁻ (X = NH2, amido)", "ωB97M-V": 10.4, "PBE0-D3(BJ)": 10.3, "r²SCAN-D4": 10.31, "B2GP-PLYP-D3(BJ)": 10.4, "CCSD(T)": 10.53}], "agreement": {"margin": 0.05, "all methods": {"on_each_member's_sign": {"agree": 4, "disagree": 0}, "on_each_pair's_order": {"agree": 6, "disagree": 0}}, "PBE0-D3(BJ) against ωB97M-V": {"on_each_member's_sign": {"agree": 4, "disagree": 0}, "on_each_pair's_order": {"agree": 6, "disagree": 0}, "mean_difference": -0.085, "mean_absolute_difference_as_percent_of_the_mean_size": 0.8, "mean_absolute_difference_in_changes_between_members_as_percent_of_their_mean_size": 4.1}, "r²SCAN-D4 against ωB97M-V": {"on_each_member's_sign": {"agree": 4, "disagree": 0}, "on_each_pair's_order": {"agree": 6, "disagree": 0}, "mean_difference": -0.075, "mean_absolute_difference_as_percent_of_the_mean_size": 0.7, "mean_absolute_difference_in_changes_between_members_as_percent_of_their_mean_size": 4.7}, "B2GP-PLYP-D3(BJ) against ωB97M-V": {"on_each_member's_sign": {"agree": 4, "disagree": 0}, "on_each_pair's_order": {"agree": 6, "disagree": 0}, "mean_difference": 0.0025, "mean_absolute_difference_as_percent_of_the_mean_size": 0.0, "mean_absolute_difference_in_changes_between_members_as_percent_of_their_mean_size": 0.9}, "CCSD(T) against ωB97M-V": {"on_each_member's_sign": {"agree": 4, "disagree": 0}, "on_each_pair's_order": {"agree": 6, "disagree": 0}, "mean_difference": 0.133, "mean_absolute_difference_as_percent_of_the_mean_size": 1.3, "mean_absolute_difference_in_changes_between_members_as_percent_of_their_mean_size": 2.6}}}, {"quantity": "the threshold at 0 K of dissociative attachment, with the electron on what remains, in eV", "methods_and_checks": ["A threshold is the least energy that an electron has to bring for the parts at rest, with no barrier or resonance calculated, and a negative one means that the step gives out energy. Single points in PySCF, in a triple-zeta basis with diffuse functions (quadruple zeta for CCSD(T)), on ωB97X-D3(BJ) structures, with a shared spin–orbit shift and, unless the value is vertical, zero-point energy. A member may never have been made. Each ion has the lowest form that any start reached. Other isomers weren't searched for, and may lie lower. Thresholds of attachment aren't checked against measurements."], "members": [{"member": "e⁻ + GaH(NH2)2 → GaH(NH2)⁻ + NH2 (X = H)", "ωB97M-V": 2.66, "PBE0-D3(BJ)": 2.63, "r²SCAN-D4": 2.54, "B2GP-PLYP-D3(BJ)": 2.75, "CCSD(T)": 2.72}, {"member": "e⁻ + GaMe(NH2)2 → GaMe(NH2)⁻ + NH2 (X = Me)", "ωB97M-V": 2.7, "PBE0-D3(BJ)": 2.68, "r²SCAN-D4": 2.57, "B2GP-PLYP-D3(BJ)": 2.76, "CCSD(T)": 2.73}, {"member": "e⁻ + GaCl(NH2)2 → GaCl(NH2)⁻ + NH2 (X = Cl)", "ωB97M-V": 1.43, "PBE0-D3(BJ)": 1.44, "r²SCAN-D4": 1.34, "B2GP-PLYP-D3(BJ)": 1.51, "CCSD(T)": 1.52}, {"member": "e⁻ + Ga(NH2)3 → Ga(NH2)2⁻ + NH2 (X = NH2, amido)", "ωB97M-V": 2.35, "PBE0-D3(BJ)": 2.33, "r²SCAN-D4": 2.21, "B2GP-PLYP-D3(BJ)": 2.4, "CCSD(T)": 2.39}], "agreement": {"margin": 0.05, "all methods": {"on_each_member's_sign": {"agree": 4, "disagree": 0}, "on_each_pair's_order": {"agree": 5, "disagree": 0, "too_close_to_tell": 1}}, "PBE0-D3(BJ) against ωB97M-V": {"on_each_member's_sign": {"agree": 4, "disagree": 0}, "on_each_pair's_order": {"agree": 5, "disagree": 0, "too_close_to_tell": 1}, "mean_difference": -0.015, "mean_absolute_difference_as_percent_of_the_mean_size": 0.9, "mean_absolute_difference_in_changes_between_members_as_percent_of_their_mean_size": 2.9}, "r²SCAN-D4 against ωB97M-V": {"on_each_member's_sign": {"agree": 4, "disagree": 0}, "on_each_pair's_order": {"agree": 5, "disagree": 0, "too_close_to_tell": 1}, "mean_difference": -0.12, "mean_absolute_difference_as_percent_of_the_mean_size": 5.3, "mean_absolute_difference_in_changes_between_members_as_percent_of_their_mean_size": 3.9}, "B2GP-PLYP-D3(BJ) against ωB97M-V": {"on_each_member's_sign": {"agree": 4, "disagree": 0}, "on_each_pair's_order": {"agree": 5, "disagree": 0, "too_close_to_tell": 1}, "mean_difference": 0.07, "mean_absolute_difference_as_percent_of_the_mean_size": 3.1, "mean_absolute_difference_in_changes_between_members_as_percent_of_their_mean_size": 3.4}, "CCSD(T) against ωB97M-V": {"on_each_member's_sign": {"agree": 4, "disagree": 0}, "on_each_pair's_order": {"agree": 5, "disagree": 0, "too_close_to_tell": 1}, "mean_difference": 0.055, "mean_absolute_difference_as_percent_of_the_mean_size": 2.4, "mean_absolute_difference_in_changes_between_members_as_percent_of_their_mean_size": 4.9}}}]}